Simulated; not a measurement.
{"formula": "CsLiCeTe3", "space_group": "P2_1/m", "property": "relaxed structure and formation energy", "method": {"name": "r²SCAN+rVV10", "program": "dft", "known_error": "On compounds with a large volume per atom in our tests, it missed measured formation enthalpies by 0.06 eV per atom and volumes by 1.7% on average. Its competing phases and elements may have used any of our builds. Put on one zero, their energies agreed within 0.13 meV per atom in nine of ten, but about one magnetic run in fifty ended in another state."}, "notes": ["A learned potential took the relaxation's first steps, and DFT finished it. No distortion of lower symmetry was looked for, except any that an order of spins or orbitals brings, so the crystal may be unstable against one.", "The values with spin–orbit coupling rest on a further run, with no atom moved. All the others leave it out.", "The hull is built from a list of measured and predicted phases of these elements, in the same method. Most of those were relaxed by a learned potential and then loosely by DFT, which in a few left the potential's cell as it was.", "A label such as Te1 counts that element's sites, in the structure's order.", "The formation energy is relative to bcc Cs, bcc Li, fcc Ce and trigonal Te.", "Our list of phases has no other structure of this formula, so none was compared.", "r²SCAN leaves the 4f electron of trivalent Ce at the Fermi level, which can make an insulator a metal. A partly filled 4f shell has several states in r²SCAN, and a calculation can end in one that is up to 0.1 eV per atom above the lowest.", "Without spin–orbit coupling, a narrow gap in r²SCAN+rVV10 of a compound of Sb, Te, Hg or Tl can be too wide as well as too narrow.", "With spin–orbit coupling a gap in r²SCAN+rVV10 is usually too narrow, so it needn't be nearer the real one than the gap without."], "caution": "Some of these results are doubtful; see the notes after them.", "structure": {"cell": {"a": 9.892, "b": 4.611, "c": 10.637, "beta": 108.97}, "sites": [["Cs", "2e", 0.2192, 0.25, 0.264], ["Li", "2e", 0.0799, 0.25, 0.5993], ["Ce", "2e", 0.6843, 0.25, 0.1507], ["Te", "2e", 0.1191, 0.25, 0.8728], ["Te", "2e", 0.5271, 0.25, 0.8446], ["Te", "2e", 0.7897, 0.25, 0.4482]], "relaxed_in": "r²SCAN+rVV10", "before_relaxation": {"source": "a calculated one from the Alexandria database", "space_group": "P2_1/m", "cell": {"a": 10.147, "b": 4.653, "c": 10.792, "beta": 109.92}, "sites": [["Cs", "2e", 0.2153, 0.25, 0.2603], ["Li", "2e", 0.0818, 0.25, 0.5986], ["Ce", "2e", 0.682, 0.25, 0.1523], ["Te", "2e", 0.1263, 0.25, 0.87], ["Te", "2e", 0.5255, 0.25, 0.8457], ["Te", "2e", 0.793, 0.25, 0.4493]]}}, "values": {"formation_energy_eV_per_atom": -1.356, "energy_above_hull_meV_per_atom": 67, "cohesive_energy_eV_per_atom": 3.73, "band_gap_eV": 0.72, "gap_is_direct": true, "least_direct_gap_eV": 0.72, "density_g_per_cm3": 4.8, "volume_Å3_per_atom": 38.24, "magnetic_order": "none", "formation_energy_with_spin_orbit_eV_per_atom": -1.36, "band_gap_with_spin_orbit_eV": 0.55, "least_direct_gap_with_spin_orbit_eV": 0.57, "dimensions_of_bonding": 3, "is_polar": false, "nearest_neighbours_Å": {"Li–Te": 2.77, "Ce–Te": 2.99, "Cs–Te": 3.85}, "neighbours": {"Cs": "7 Te at 3.85 to 3.95 Å", "Li": "4 Te (2 at 2.77, 1 at 2.80 and 1 at 2.81 Å) [LiTe₄ tetrahedron, angles 106 to 113°]", "Ce": "6 Te (1 at 2.99, 2 at 3.08 and 3 at 3.12 Å) [CeTe₆ octahedron, angles 84 to 97°]", "Te1": "1 Li at 2.81 Å, 2 Ce at 3.08 Å and 3 Cs (2 at 3.93 and 1 at 3.95 Å)", "Te2": "3 Ce at 3.12 Å and 2 Cs at 3.85 Å", "Te3": "3 Li (2 at 2.77 and 1 at 2.80 Å), 1 Ce at 2.99 Å and 2 Cs at 3.86 Å"}, "shortest_distances_of_other_pairs_Å": {"Li–Li": 3.18, "Li–Ce": 3.71}, "lowest_mixture_of_other_formulas": [{"formula": "CsCeTe2", "space_group": "R-3m", "share_of_atoms": 0.533, "formation_energy_eV_per_atom": -1.679, "structure_is_by_analogy": true}, {"formula": "Li2Te", "space_group": "Fm-3m", "share_of_atoms": 0.25, "formation_energy_eV_per_atom": -1.178, "structure_is_from": "the Materials Project"}, {"formula": "CeTe3", "space_group": "Cmcm", "share_of_atoms": 0.133, "formation_energy_eV_per_atom": -1.173, "structure_is_from": "the Materials Project"}, {"formula": "Cs2Te3", "space_group": "Cmc2_1", "share_of_atoms": 0.083, "formation_energy_eV_per_atom": -0.924, "structure_is_from": "the Materials Project"}], "energy_above_that_mixture_meV_per_atom": 67}, "notes_on_the_results": {"notes": ["Through its 4 Te, Li shares edges with 2 Li and 2 Ce, and corners with 2 Li (Li–Te–Li 113°) and 1 Ce. Through its 6 Te, Ce shares edges with 2 Li and 4 Ce, and a corner with 1 Li. That count leaves out Cs.", "No moments survive from a start with parallel spins.", "The band gap is direct, at Γ.", "Its Ce comes out tetravalent, with no moment, which is doubtful in a compound without N, O, F or Cl: in our tests Ce was trivalent in all 30 such compounds that had a gap and a measured structure, though most of their formulas ask for that. So the real crystal, if it exists, may have moments on Ce, and then a narrower gap or none, whatever the method's usual error."]}, "run_times": {"relaxation_and_ground_state": ["The learned potential PET-MAD, first guess at the structure, which DFT may not use (12 atoms): 14 s on 4 vCPUs (AMD EPYC).", "r²SCAN+rVV10 single point, 2 runs (12 atoms): 10 s (32 k-points) and 14 s (30 k-points, spin-polarised) on 4 vCPUs (AMD EPYC).", "r²SCAN+rVV10 single point (12 atoms, 96 k-points): 6 s on 16 vCPUs (AMD EPYC).", "r²SCAN+rVV10 relaxation, 2 runs (12 atoms): 10 s (80 k-points, 2 steps) and 14 s (40 k-points, 7 steps) on 16 vCPUs.", "r²SCAN+rVV10 single point with band energies (12 atoms, 48 k-points, bands at 96 k-points): 15 s on 16 vCPUs (AMD EPYC).", "r²SCAN+rVV10 single point with band energies (12 atoms, 48 k-points, bands at 5 k-points): 33 s on 4 vCPUs (Intel Xeon).", "r²SCAN+rVV10+SOC single point with band energies, 2 runs (12 atoms, 32 k-points): 17 s (bands at 11 k-points) and 22 s (with a search for the band edges over many further k-points) on 16 vCPUs (AMD EPYC).", "Together these used 27 vCPU-minutes."]}}